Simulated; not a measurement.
{"formula": "Ti4C2P", "space_group": "Cmcm", "property": "relaxed structure and formation energy", "method": {"name": "r²SCAN", "program": "dft", "known_error": "On alloys and other crystals with few anions or none in our tests, it missed measured formation enthalpies by 0.05 eV per atom and volumes by 1.5% on average. Its competing phases and elements may have used any of our builds. Put on one zero, their energies agreed within 0.13 meV per atom in nine of ten, but about one magnetic run in fifty ended in another state."}, "notes": ["A learned potential took the relaxation's first steps, and DFT finished it. No distortion of lower symmetry was looked for, except any that an order of spins or orbitals brings, so the crystal may be unstable against one.", "The hull is built from a list of measured and predicted phases of these elements, in the same method. Most of those were relaxed by a learned potential and then loosely by DFT, which in a few left the potential's cell as it was.", "In our tests the cohesive energies of 22 transition metals missed by 0.4 eV per atom on average, and a compound carries its elements' errors in proportion.", "The states at the Fermi level are averaged over about 0.1 eV.", "A label such as Ti1 counts that element's sites, in the structure's order.", "The formation energy is relative to ω-Ti (lower in r²SCAN than its usual form), graphite and black P (measured enthalpies usually start from red P or else from white P, which lies higher).", "Our list of phases has no other structure of this formula, so none was compared."], "structure": {"cell": {"a": 3.187, "b": 10.205, "c": 10.671}, "sites": [["Ti", "4a", 0, 0, 0], ["Ti", "4c", 0, 0.4299, 0.25], ["Ti", "8f", 0, 0.2647, 0.6089], ["C", "8f", 0, 0.3646, 0.0624], ["P", "4c", 0, 0.1081, 0.25]], "relaxed_in": "r²SCAN", "before_relaxation": {"source": "a calculated one from the Alexandria database", "space_group": "Cmcm", "cell": {"a": 3.197, "b": 10.219, "c": 10.698}, "sites": [["Ti", "4a", 0, 0, 0], ["Ti", "4c", 0, 0.4304, 0.25], ["Ti", "8f", 0, 0.2647, 0.6091], ["C", "8f", 0, 0.3649, 0.0624], ["P", "4c", 0, 0.1088, 0.25]]}}, "values": {"formation_energy_eV_per_atom": -1.086, "energy_above_hull_meV_per_atom": 29, "cohesive_energy_eV_per_atom": 6.42, "band_gap_eV": 0.0, "states_at_fermi_level_per_eV_per_atom": 0.36, "unenhanced_sommerfeld_coefficient_mJ_per_K2_per_mol_of_atoms": 0.84, "density_g_per_cm3": 4.72, "volume_Å3_per_atom": 12.4, "magnetic_order": "none", "dimensions_of_bonding": 3, "is_polar": false, "nearest_neighbours_Å": {"Ti–C": 2.09, "Ti–P": 2.42}, "neighbours": {"Ti1": "4 C at 2.21 Å, 2 P at 2.89 Å and 12 Ti (2 at 2.94, 4 at 3.11 and 6 at 3.19 Å) [TiC₄P₂ octahedron]", "Ti2": "2 C at 2.11 Å (143° apart), 2 P at 2.42 Å and 12 Ti (4 at 2.96, 6 at 3.19 and 2 at 3.46 Å)", "Ti3": "3 C (1 at 2.09 and 2 at 2.13 Å), 2 P at 2.55 Å and 11 Ti at 2.83 to 3.46 Å", "C": "6 Ti at 2.09 to 2.21 Å", "P": "8 Ti (2 at 2.42, 4 at 2.55 and 2 at 2.89 Å)"}, "lowest_mixture_of_other_formulas": [{"formula": "Ti6C4P", "space_group": "Cmcm", "share_of_atoms": 0.524, "formation_energy_eV_per_atom": -1.081, "structure_is_from": "Alexandria"}, {"formula": "Ti3CP", "space_group": "Cmcm", "share_of_atoms": 0.476, "formation_energy_eV_per_atom": -1.151, "structure_is_from": "Alexandria"}], "energy_above_that_mixture_meV_per_atom": 29}, "notes_on_the_results": {"notes": ["Through its 4 C and 2 P, Ti1 shares edges with 12 Ti, and corners with 10 Ti (Ti–C/P–Ti 135 to 176°). Through its 2 C and 2 P, Ti2 shares edges with 6 Ti, and corners with 12 Ti (Ti–C/P–Ti 82 to 169°). Through its 3 C and 2 P, Ti3 shares edges with 9 Ti, and corners with 11 Ti (Ti–C/P–Ti 89 to 176°).", "No lower state came from starting with parallel spins."]}, "run_times": {"relaxation_and_ground_state": ["The learned potential PET-MAD, first guess at the structure, which DFT may not use (14 atoms): 13 s on 4 vCPUs (AMD EPYC).", "r²SCAN single point, 4 runs (14 atoms): from 13 s (192 k-points, light settings) to 35 s (192 k-points, spin-polarised, light settings) on 4 vCPUs, summing to 80 s.", "r²SCAN single point (14 atoms, 576 k-points): 8 s on 16 vCPUs (AMD EPYC).", "r²SCAN relaxation (14 atoms, 240 k-points, 6 steps): 13 s on 16 vCPUs (AMD EPYC).", "r²SCAN single point with band energies (14 atoms, 288 k-points, bands at 240 k-points): 15 s on 16 vCPUs (AMD EPYC).", "Together these used 16 vCPU-minutes."]}}